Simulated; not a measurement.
{"formula": "NaAu2Ga4", "space_group": "Pnma", "property": "Mössbauer parameters", "of": {"nucleus": "197Au"}, "method": {"name": "r²SCAN", "program": "dft", "known_error": "Those of linear gold(I) were 11 to 38% too small, and those of square-planar gold(III) up to 1.9 mm/s off, most of all where the measured one is near zero."}, "notes": ["Spin–orbit coupling is left out, which can move the gradients at and beside Au. In our tests it moved some heavy elements' by next to nothing, and Bi's in Bi₂Se₃ by over half.", "The line was fitted to shifts from −1.47 to +2.45 mm/s, so one outside that range may be further off."], "values": {"sites": {"Au1": {"isomer_shift_mm_per_s": null, "quadrupole_splitting_mm_per_s": 1.62, "Vzz_1e21_V_per_m2": 15.2, "asymmetry": 0.09, "Vzz_axis": "at 42° to its shortest bond (to Ga)"}, "Au2": {"isomer_shift_mm_per_s": null, "quadrupole_splitting_mm_per_s": 2.2, "Vzz_1e21_V_per_m2": 20.7, "asymmetry": 0.1, "Vzz_axis": "at 84° to its shortest bond (to Ga)"}}}, "structure": {"cell": {"a": 16.685, "b": 4.319, "c": 7.41}, "sites": [["Na", "4c", 0.1245, 0.25, 0.2499], ["Au", "4c", 0.0248, 0.25, 0.7408], ["Au", "4c", 0.2803, 0.25, 1.0079], ["Ga", "4c", 0.1854, 0.25, 0.7021], ["Ga", "4c", 0.3025, 0.25, 0.4326], ["Ga", "4c", 0.437, 0.25, 0.0539], ["Ga", "4c", 0.4523, 0.25, 0.4449]], "relaxed_in": "r²SCAN", "starting_structure": "a measured one from the Crystallography Open Database"}, "ground_state": {"method": "r²SCAN", "program": "dft", "energy_above_hull_meV_per_atom": 0, "magnetic_order": "none"}, "notes_on_the_results": {"notes": ["The parameters are for atoms at rest. Velocities are for the γ ray of 77.3 keV. The splitting has the sign of eQVzz, for the ground level's tabulated quadrupole moment Q of +547 mb (Stone, IAEA, INDC(NDS)-0833, 2021). A site's number counts its element's sites in the structure's order.", "At Au1 the isomer shift comes out as +4.14 mm/s.", "At Au2 the isomer shift comes out as +4.01 mm/s.", "By Löwdin's projections in the DFT code, Au1's d orbitals hold 9.55 electrons, and dxy + dx²−y² − (dxz + dyz)/2 − dz² is −0.05, with z along the axis of Vzz; Au2's d orbitals hold 9.59 electrons, and dxy + dx²−y² − (dxz + dyz)/2 − dz² is −0.11, with z along the axis of Vzz. These counts move charge from anions to cations, so they compare only between sites with like neighbours, and to about 0.03 electron. A positive imbalance makes Vzz more positive, but uneven p orbitals, which aren't counted, often outweigh it.", "The isomer shift is against a source in Pt, from the density at the nucleus by a straight line that is fitted to the measured shifts of 12 sites. It misses those by nearly a fifth of their range, so the shift isn't given as a value."]}, "run_times": {"this_property": ["r²SCAN single point with electric field gradients (28 atoms, 216 k-points): 3.0 min on 4 vCPUs (Intel Xeon).", "r²SCAN single point with electric field gradients on a coarser k-mesh as a check (28 atoms, 96 k-points): 80 s on 4 vCPUs (Intel Xeon).", "r²SCAN single point (28 atoms, 160 k-points): 47 s on 16 vCPUs (AMD EPYC).", "Together these used 30 vCPU-minutes."]}}